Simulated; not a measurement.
{"formula": "InTiSbO6", "space_group": "P-31c", "property": "electric field gradients and quadrupole couplings", "method": {"name": "r²SCAN", "program": "dft", "known_error": "In our tests on 74 crystals, 83 quadrupole couplings of various elements lay typically 10% from the measured ones, and within 25% four times in five, though small ones can be far off."}, "notes": ["The gradients are for atoms at rest. Vzz is the tensor's principal value of largest size. A coupling is the size of eQVzz/h, for the isotope's tabulated quadrupole moment Q (Stone, IAEA, INDC(NDS)-0833, 2021).", "Spin–orbit coupling is left out, which can move the gradients at and beside In and Sb. In our tests it moved some heavy elements' by next to nothing, and Bi's in Bi₂Se₃ by over half.", "The remaining notes are on the crystal's structure and ground state.", "In a wide-gap oxide of Ti, V, Nb, Ta, Mo or W, the gap in r²SCAN is typically 0 to 15% below the measured edge of absorption, by our tests."], "caution": "Some of these results are doubtful; see the notes after them.", "structure": {"cell": {"a": 5.147, "c": 9.165}, "sites": [["In", "2b", 0, 0, 0], ["Ti", "2c", "1/3", "2/3", 0.25], ["Sb", "2d", "2/3", "1/3", 0.25], ["O", "12i", 0.0027, 0.3555, 0.1345]], "relaxed_in": "r²SCAN", "starting_structure": "a calculated one from the Alexandria database"}, "values": {"sites": {"In": {"Vzz_1e21_V_per_m2": 0.118, "asymmetry": 0.0, "isotope": "115In", "quadrupole_coupling_size_MHz": 2.21, "highest_NQR_line_MHz": 0.368}, "Ti": {"Vzz_1e21_V_per_m2": 2.19, "asymmetry": 0.0, "isotope": "49Ti", "quadrupole_coupling_size_MHz": 13.1, "highest_NQR_line_MHz": 2.8}, "Sb": {"Vzz_1e21_V_per_m2": 3.48, "asymmetry": 0.0, "Vzz_axis": "along c", "isotope": "121Sb", "quadrupole_coupling_size_MHz": 45.7, "highest_NQR_line_MHz": 13.7}, "O": {"Vzz_1e21_V_per_m2": 7.36, "asymmetry": 0.99, "isotope": "17O", "quadrupole_coupling_size_MHz": 4.56, "highest_NQR_line_MHz": 1.21}}}, "ground_state": {"method": "r²SCAN", "program": "dft", "energy_above_hull_meV_per_atom": 48, "magnetic_order": "none"}, "notes_on_the_results": {"notes": ["By Löwdin's projections, Sb's p orbital along the axis of Vzz holds 0.58 electrons, and the two across it 0.59 each on average. These counts move charge from anions to cations, so they compare only between sites with like neighbours, and to about 0.03 electron. In our tests an imbalance of under 0.2 electron followed the gradient poorly.", "Where the asymmetry is near 1, Vzz's sign and axis say little."]}, "run_times": {"this_property": ["r²SCAN single point with electric field gradients (18 atoms, 196 k-points): 14 s on 4 vCPUs (AMD EPYC).", "r²SCAN single point (18 atoms, 196 k-points): 19 s on 4 vCPUs (AMD EPYC).", "Together these used 2.2 vCPU-minutes."]}}